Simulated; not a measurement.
{"formula": "Au6AlSn", "space_group": "C2/m", "property": "Mössbauer parameters", "of": {"nucleus": "119Sn"}, "method": {"name": "r²SCAN", "program": "dft", "known_error": "In our tests its isomer shifts missed 27 measured ones by 0.12 mm/s on average, and its splittings were typically a quarter off, and too large for tin(II)."}, "notes": ["The parameters are for atoms at rest. Velocities are for the γ ray of 23.87 keV. The splitting has the sign of eQVzz, for the excited level's tabulated quadrupole moment Q of −132 mb (Stone, IAEA, INDC(NDS)-0833, 2021).", "The isomer shift is against CaSnO₃ or SnO₂, from the density at the nucleus by a straight line that is fitted to the measured shifts of 27 sites. How well it ranks similar crystals hasn't been tested.", "Spin–orbit coupling is left out, which can move the gradients at and beside Au and Sn. In our tests it moved some heavy elements' by next to nothing, and Bi's in Bi₂Se₃ by over half."], "structure": {"cell": {"a": 7.438, "b": 7.24, "c": 6.568, "beta": 122.63}, "sites": [["Au", "4i", 0.2851, 0, 0.4633], ["Au", "8j", 0.0961, 0.2134, 0.7534], ["Al", "2a", 0, 0, 0], ["Sn", "2b", 0, 0.5, 0]], "relaxed_in": "r²SCAN", "starting_structure": "a calculated one from the Alexandria database"}, "values": {"sites": {"Sn": {"isomer_shift_mm_per_s": 2.57, "quadrupole_splitting_mm_per_s": 0.61, "Vzz_1e21_V_per_m2": -7.4, "asymmetry": 0.11, "Vzz_axis": "towards a neighbouring Au"}}}, "ground_state": {"method": "r²SCAN", "program": "dft", "energy_above_hull_meV_per_atom": 59, "magnetic_order": "none"}, "notes_on_the_results": {"notes": ["By Löwdin's projections, Sn's valence shell holds 1.74 s and 2.66 p electrons, of which the p orbital along the axis of Vzz holds 0.99 electrons, and the two across it 0.83 each on average. These counts move charge from anions to cations, so they compare only between sites with like neighbours, and to about 0.03 electron. In our tests an imbalance of under 0.2 electron followed the gradient poorly. In a few test crystals an s electron was worth about +3.6 mm/s of shift, and a p electron −0.4."]}, "run_times": {"this_property": ["r²SCAN single point with electric field gradients, 2 runs (8 atoms): 27 s (1,300 k-points) and 40 s (2,873 k-points) on 16 vCPUs (Intel Xeon).", "r²SCAN single point (8 atoms, 600 k-points): 13 s on 16 vCPUs (Intel Xeon).", "Together these used 21 vCPU-minutes."]}}